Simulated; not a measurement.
{"formula": "Rb2Pu2ZrS6", "space_group": "C2/m", "property": "orbital make-up of the electronic states", "method": {"name": "r²SCAN+rVV10, with Löwdin's projections of the states", "program": "our DFT code", "known_error": "In our tests on 61 crystals, our DFT code and VASP agreed within 0.05 eV on a centre and 1 point on a share nine times in ten, but another choice of orbitals often changes a share by 10 to 60% of itself, and typically moves a centre by 0.1 eV, or by 0.3 for an early metal's d and 0.7 for a metal's p."}, "notes": ["Our DFT code projects the states on free atoms' orbitals, made orthogonal by Löwdin's method, and our own script averages over energy, so counts and shares are approximate.", "A shell's centre is the mean energy of the middle 80% of its filled states, over all its element's atoms, and its marks are the means around their 10% and 90% points. Its count includes its share of the bonds, so a formally empty shell has one too.", "Energies are from the valence-band top, and states are counted down to −12 eV, or −17 for Rb 4p, Pu 6d, Zr 4d and S 3p. A shell may have gaps between its marks, so its centre is a mean and needn't be a level. Weight in a distant band can pull a mark far out, and the centre too.", "In reality the 5f states of Pu are much changed by spin–orbit coupling and by correlation, which are left out, so their figures are only a rough guide.", "The shares of the highest filled and the lowest empty state are means over any states that are degenerate with them. Those within 0.3 eV can differ, since a flatter band nearby can outweigh that state.", "The rest of the states lies in shells that aren't named, such as most elements' outer s, or in no orbital, as between the atoms. Most metals' empty p shells aren't projected on, so their neighbours' counts and shares take in part of that weight.", "The d shell of Pu is wide enough to take in part of the neighbours' states, so its weight in the filled states can be too high.", "These states are calculated without spin–orbit coupling, which would split Rb 4p.", "The remaining notes are on the crystal's structure and ground state.", "A partly filled 5f shell has several states in r²SCAN, and a calculation can end in one that is up to 0.1 eV per atom above the lowest, with another gap and another ranking of the magnetic orders.", "r²SCAN puts the filled 5f levels of plutonium too high and the empty ones too low, so the real gap may be much wider than r²SCAN's.", "With spin–orbit coupling a gap in r²SCAN+rVV10 is usually too narrow, so it needn't be nearer the real one than the gap without.", "r²SCAN+rVV10 can choose the wrong magnetic order, or give one to a crystal that really has none."], "caution": "The crystal's structure or ground state is in some doubt; see the notes after the results.", "structure": {"cell": {"a": 6.972, "b": 11.867, "c": 8.056, "beta": 106.96}, "sites": [["Rb", "4g", 0, 0.1707, 0], ["Pu", "4h", 0, 0.3339, 0.5], ["Zr", "2c", 0, 0, 0.5], ["S", "4i", 0.2456, 0, 0.3125], ["S", "8j", 0.2208, 0.1565, 0.6882]], "relaxed_in": "r²SCAN+rVV10", "starting_structure": "a calculated one from the Alexandria database"}, "values": {"filled_shells": {"Rb 4p": {"electrons_per_atom": 6.0, "centre_eV": -11.4, "lower_mark_eV": -11.9, "upper_mark_eV": -11.2}, "Pu 6d": {"electrons_per_atom": 2.0, "centre_eV": null, "lower_mark_eV": null, "upper_mark_eV": -2.3}, "Pu 5f": {"electrons_per_atom": 5.3, "centre_eV": -0.59, "lower_mark_eV": -2.1, "upper_mark_eV": 0.0}, "Zr 4d": {"electrons_per_atom": 2.5, "centre_eV": null, "lower_mark_eV": null, "upper_mark_eV": -2.3}, "S 3p": {"electrons_per_atom": 4.7, "centre_eV": -2.87, "lower_mark_eV": -4.1, "upper_mark_eV": -1.8}}, "shares_within_0.3_eV_of_the_valence_band_top_percent": {"Pu 5f": 91, "S 3p": 6, "Zr 4d": 1, "Pu 6d": 1, "the rest": 1}, "shares_within_0.3_eV_of_the_conduction_band_bottom_percent": {"Pu 5f": 82, "Zr 4d": 7, "S 3p": 6, "Pu 6d": 3, "the rest": 2}, "shares_of_the_highest_filled_state_percent": {"Pu 5f": 98, "S 3p": 1}, "shares_of_the_lowest_empty_state_percent": {"Pu 5f": 63, "Zr 4d": 22, "Pu 6d": 6, "S 3p": 5, "the rest": 4}}, "ground_state": {"method": "r²SCAN+rVV10", "program": "our DFT code", "energy_above_hull_meV_per_atom": 11, "magnetic_order": "antiferromagnetic"}, "notes_on_the_results": {"notes": ["Part of Pu 6d lies far down, among the s bands, which pull its lower mark down to −12.8 eV, and can pull its centre too, which comes out at −5.17 eV, so neither is given as a value.", "Part of Zr 4d lies far down, among the s bands, which pull its lower mark down to −9.8 eV, and can pull its centre too, which comes out at −3.83 eV, so neither is given as a value.", "The highest energy at which Rb 4p holds most of the states is −11.08 eV, and the next band begins 6.35 eV above that.", "The remaining notes are on the crystal's structure and ground state.", "The ground state's moments on plutonium are the spins alone, without the orbital moments that spin–orbit coupling brings. The real moments on plutonium, and their order, may be quite different, or they may vanish.", "In its magnetic order, a distortion strains the crystal by up to 0.3%, which is averaged out in the structure that is given."]}, "run_times": {"this_property": ["Our DFT code, r²SCAN+rVV10 single point with density of states (22 atoms, 60 k-points, 320-point k-mesh for the density of states, spin-polarised): 8.7 min on 16 vCPUs (Intel Xeon)."]}}